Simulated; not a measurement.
{"formula": "Ga4SiO8", "space_group": "C2/m", "property": "point defect", "of": {"defect": "O vacancy", "site": ["O", "4i", 0.3544, 0, 0.5367]}, "method": {"name": "r²SCAN supercell at one k-point, searched from several starting structures in PBEsol, corrected for its size, and set against HSE06's band edges", "program": "VASP 6.6.1, with our DFT code for the band edges and the permittivity, and pydefect 0.10.1 for the correction", "known_error": "Seven anion vacancies' levels were 0.6 eV from measured ones on average; formation energies were 0.5 eV off for Schottky and Frenkel pairs, nearly all in halides, and a like calculation of neutral oxygen vacancies was 0.8 eV off."}, "notes": ["The remaining notes are on the crystal's structure and ground state.", "The gap in r²SCAN is typically 20 to 30% too narrow, by our tests."], "caution": "Some of these results are doubtful; see the notes after them.", "values": {"host_band_gap_eV": 4.59, "stable_charges": [2, 0], "further_charges_may_be_stable": true, "transition_levels": [{"charges": "+2/0", "above_valence_band_eV": 2.78, "below_conduction_band_eV": 1.81}], "formation_energy_with_fermi_level_at_valence_band_top_eV": {"+2": -3.84, "+1": -0.66, "0": 1.72}, "formation_energy_with_fermi_level_in_mid_gap_eV": 0.76, "growth_for_these_energies": {"favours_the_defect": "most", "chemical_potentials_from_elements_at_0_K_eV": {"O": -3.36}, "in_equilibrium_with": ["the phases into which the crystal would decompose, in its place", "solid Ga₂O₃ from the Materials Project", "solid GaO from our own calculations"]}, "opposite_growth": {"chemical_potentials_from_elements_at_0_K_eV": {"O": -1.1}, "in_equilibrium_with": ["the phases into which the crystal would decompose, in its place", "O₂ gas at 1000 K and 1 bar"], "adds_to_formation_energy_eV": 2.26}, "capture_of_a_carrier": {"charge_before": 0, "captures": "hole", "zero_phonon_line_eV": 2.38, "relaxation_energy_eV": 1.2, "mean_phonon_energy_meV": 49, "huang_rhys_factor": 24.7, "classical_barrier_to_nonradiative_capture_eV": 0.29, "emission_peak_if_radiative_eV": 1.18, "emission_width_at_300_K_eV": 0.66}}, "structure": {"cell": {"a": 12.291, "b": 2.942, "c": 9.311, "beta": 126.2}, "sites": [["Ga", "4i", 0.2435, 0, 0.6434], ["Ga", "4i", 0.461, 0, 0.2774], ["Si", "2a", 0, 0, 0], ["O", "4i", 0.1156, 0, 0.7031], ["O", "4i", 0.1523, 0, 0.2066], ["O", "4i", 0.3544, 0, 0.5367], ["O", "4i", 0.4447, 0, 0.0681]], "relaxed_in": "r²SCAN", "starting_structure": "a calculated one from the Alexandria database"}, "ground_state": {"method": "r²SCAN", "program": "our DFT code", "energy_above_hull_meV_per_atom": 65, "magnetic_order": "none"}, "notes_on_the_results": {"notes": ["Charges from +2 to 0 were calculated, in a supercell of 78 atoms whose images lie 9.6 Å apart. There, at one mean-value k-point, away from Γ, VASP relaxed ten defect structures with PBEsol, and then, with r²SCAN, the best at each charge that the defect held. A relaxation stops, often at its first step in the second functional, once it is predicted to gain under 4 meV more in the first or 8 meV in the second, and that gain is counted. One that runs out of steps may have up to 50 meV left. The size correction (after Kumagai and Oba) uses a static permittivity of 8.8 to 12.5 by axis. Of three sites it is on the one that is lowest at a charge of +2, by 0.05 and 1.74 eV in PBEsol. Its other charges were started only there, and on another site its levels may differ. Of the four sites that O has, only three were calculated.", "Aligned by the mean electrostatic potential, HSE06's valence-band top lies 0.88 eV below r²SCAN's, and its conduction-band bottom 0.33 eV above r²SCAN's, whose gap is 3.38 eV with the supercell's settings. Unless it is said below, a deep level stays put while those edges move, so its depth changes by that edge's shift.", "The level (+2/0) takes more than one electron at once (negative U), and there the charge +1 lies 0.40 eV higher.", "At a charge of +2, one Ga atom nearby moves 1.3 Å away from the site, and then has 4 O at 1.82 to 2.11 Å. At a charge of 0, its 4 nearest Ga (at first 1.87 to 2.11 Å away) move by up to 0.1 Å outwards and 0.4 Å inwards.", "These energies put the crystal 65 meV per atom above its competing phases of other formulas, so it is taken as level with them, which narrows the chemical potentials' range or fixes them.", "At a charge of 0 the defect can capture a hole from the valence-band top, which frees 2.38 eV. The atoms then move, by 3.6 amu^½ Å in mass-weighted distance, and give 1.20 eV to phonons, so the emission peaks at 1.18 eV. Of that relaxation, 0.37 eV is the correction for the cell's size, mostly for the ions' polarisation beyond it. The motion and its forces are only those within the cell. By the forces that set off that motion, the phonons' mean energy is 49 meV, and so the Huang–Rhys factor is 25. That makes the band 0.57 eV wide at half its height in the cold, and 0.66 eV at 300 K. The two states' parabolas cross 0.29 eV up, which is the classical barrier to capture without light. Any error in HSE06's gap passes into these energies. This capture is at the level (+1/0), 2.38 eV above the valence-band top and 2.22 eV below the conduction-band bottom. That isn't among the levels above, since the state at a charge of +1 misses being stable by 0.40 eV where it comes nearest. In that state, with one unpaired electron and 35% of the atoms' spin on one Ga, its 4 nearest Ga (at first 1.87 to 2.11 Å away) move by up to 0.2 Å outwards and 0.1 Å inwards. Stiff modes rule the phonons' mean energy, so the Huang–Rhys factor is a lower bound. The hole is taken from its band's edge, though by this method it first traps itself in this crystal, by 0.70 eV, which would lower the zero-phonon line by as much. In our tests in GaN, this method's emission peaks were 0.15 to 0.9 eV too low.", "No run was made at a negative charge, since the search stops where PBEsol shows no level of the defect's own for more electrons, so such a state isn't ruled out.", "O₂ is taken as no richer than at 1000 K and 1 bar, and all else is at 0 K. With the Fermi level less than 1.92 eV above the valence-band top its energy is below zero, so it would form until it had pushed the Fermi level back. No growth is in equilibrium with so unstable a crystal. Its own atoms' chemical potentials are on average 0.07 eV higher than those that are used, and one element's may be many times that, which would shift the formation energies, but not the levels.", "Only the nearest neighbours are listed, so longer bonds may be left out. HSE06 often makes so wide a gap too narrow, by a few tenths of an eV or, in the widest, by over 2 eV, so levels may lie further from one edge or both than is given, and one just inside the true gap may be missed. The edges' error also passes into the formation energies of charged states, and of those with a shallow or localised carrier."]}, "run_times": {"this_property": ["Our DFT code, r²SCAN single point (13 atoms, 81 k-points): 6 s on 4 vCPUs (AMD EPYC).", "Our DFT code, HSE06 single point with band energies (13 atoms, 48 k-points, bands at 1 k-point): 34 s on 16 vCPUs (AMD EPYC).", "Our DFT code, r²SCAN single point with band energies (13 atoms, 144 k-points, bands at 4 k-points): 9 s on 4 vCPUs (AMD EPYC).", "Our DFT code, r²SCAN DFPT Γ-point phonons, permittivity and Born charges with their ground state (13 atoms, 81 k-points, further k-points of its own for the field's response): 24 s on 16 vCPUs (AMD EPYC).", "pydefect, finite-size charge corrections, 10 runs: 3 s each on 4 vCPUs (AMD EPYC), summing to 30 s.", "Its runs, timed or not, include those on the perfect crystal, and any on an element, but not those behind its hull of competing phases."]}}